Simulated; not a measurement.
{"formula": "KCeCoF6", "space_group": "P-31c", "property": "magnetic ground state among collinear orders", "method": {"name": "r²SCAN+U (U = 1 eV on Ce and 2.3 eV on Co)", "program": "dft", "known_error": "On oxides and halides with a U in our tests, it told rightly whether a magnet has a net moment or is an antiferromagnet in 158 of 184, missed measured ordered moments by 0.3 μB on average, and gave an order to 10 of 11 that really have none."}, "notes": ["The moments are spins alone, and a site's is that within a sphere whose radius is about 0.4 of its atom's shortest bond.", "In our tests on five chlorides and bromides, the gap in r²SCAN with a U was up to 1.5 eV too narrow. We have tested no fluoride, whose gap may be several eV too narrow."], "caution": "Some of these results are doubtful; see the notes after them.", "values": {"magnetic_order": "ferromagnetic", "kind_of_order_is_decided_in_this_method": false, "net_moment_μB_per_formula_unit": 4.0, "magnetisation_T": 0.29, "site_moments_μB": {"Ce": 0.94, "Co": 2.65}, "list_of_orders": [{"order": "parallel spins", "energy_meV_per_magnetic_atom": 0}, {"order": "spins opposed in none of the Co–Co pairs at 5.91 Å and half at 6.27 Å", "energy_meV_per_magnetic_atom": 0.0}, {"order": "spins opposed in none of the Co–Co pairs at 5.91 Å and all at 6.27 Å", "energy_meV_per_magnetic_atom": 0.0}, {"order": "spins opposed in 2/3 of the Co–Co pairs at 5.91 Å and 1/3 at 6.27 Å", "energy_meV_per_magnetic_atom": 0.1}, {"order": "Ce opposed to Co", "energy_meV_per_magnetic_atom": 0.2}]}, "structure": {"cell": {"a": 5.913, "c": 10.513}, "sites": [["K", "2b", 0, 0, 0], ["Ce", "2c", "1/3", "2/3", 0.25], ["Co", "2d", "2/3", "1/3", 0.25], ["F", "12i", 0.0325, 0.3818, 0.6449]], "relaxed_in": "r²SCAN+U (U = 1 eV on Ce and 2.3 eV on Co)", "starting_structure": "a calculated one from the Alexandria database"}, "ground_state": {"method": "r²SCAN+U", "program": "dft", "energy_above_hull_meV_per_atom": 136}, "notes_on_the_results": {"notes": ["By their coarse meshes of k-points, the list's energies can be several meV off.", "The lowest orders that were compared lie within 1 meV per magnetic atom of each other, so in this method the crystal would order only below about 10 K, if at all, unless other pairs of spins couple more strongly.", "The magnetic order is undecided, since the lowest states are too close to rank with confidence. One of them has opposed spins and no net moment, and the values are for another.", "This is the lowest state found from 15 collinear starts. The list's distances and energies, per Ce or Co atom, are from rougher runs with fewer k-points, on the structure relaxed from parallel spins. In the rougher runs, an opposed order at +0.2 meV per Ce or Co atom has a gap in r²SCAN+U that is 0.07 eV narrower than parallel spins'. The list leaves out further states, from +0.1 up.", "The electrons with a U may settle in several states, and this is the lowest that a search found in this cell. The moment on Ce is the spin alone, without the orbital moment, which opposes the spin and is usually larger. A run that starts from free atoms' orbitals, with high parallel spins, ends instead in a metal. That lies 168 meV per atom above the lowest state that a search of the orbitals finds, with both on a starting guess that a learned potential had relaxed and DFT hadn't."]}}